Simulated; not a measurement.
{"formula": "Ca3NiCl8", "space_group": "R-3m", "property": "band gap", "method": {"name": "HSE06, without phonons or spin–orbit coupling", "program": "dft", "known_error": "In our tests on 44 magnetic insulators of 3d metals, HSE06 missed the measured gap, mostly an edge of absorption, by 0.7 eV on average, and was usually too wide."}, "notes": ["Whether the gap is direct is judged in the zone of the magnetic cell, which is twice as large as the crystal's primitive cell and folds its bands.", "Excitations within a partly filled d shell can absorb light far below this gap.", "The remaining notes are on the crystal's structure and ground state.", "r²SCAN+U+rVV10 can choose the wrong magnetic order, or give one to a crystal that really has none."], "structure": {"cell": {"a": 7.855, "c": 17.256}, "sites": [["Ca", "9d", 0.5, 0, 0.5], ["Ni", "3b", 0, 0, 0.5], ["Cl", "6c", 0, 0, 0.2492], ["Cl", "18h", 0.1508, 0.8492, 0.5793]], "relaxed_in": "r²SCAN+U+rVV10 (U = 2.4 eV on Ni)", "starting_structure": "a calculated one from the Alexandria database"}, "values": {"band_gap_eV": 4.46, "gap_type": "indirect", "least_direct_gap_eV": 4.53, "sizes_of_the_largest_moments_within_atomic_spheres_μB": {"Ni": 1.72}}, "ground_state": {"method": "r²SCAN+U+rVV10", "program": "dft", "energy_above_hull_meV_per_atom": 61, "band_gap_eV": 3.41, "magnetic_order": "antiferromagnetic"}, "notes_on_the_results": {"notes": ["The remaining notes are on the crystal's structure and ground state.", "The crystal's relaxation began in space group C2/m with 12 atoms in the primitive cell, and ended within 0.03 Å of the higher symmetry of space group R-3m.", "The spins lie 7.3 Å or more apart and hardly couple, so they would be paramagnetic at all but the lowest temperatures."]}, "run_times": {"this_property": ["HSE06 single point with band energies (24 atoms, 12 k-points, bands at 9 k-points, spin-polarised): 4.0 min on 16 vCPUs (Intel Xeon)."]}}